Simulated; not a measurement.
{"formula": "RbAg2ICl6", "space_group": "P1", "property": "Bader charges", "method": {"name": "r²SCAN+rVV10, with Bader's analysis of the density", "program": "our DFT code", "known_error": "In our tests on over 100 crystals, our DFT code's and VASP's mean charges of an element differed by 0.01 e in the median, and by about 0.3 e at most, in perchlorates, where our DFT code's match a calculation with all the electrons."}, "notes": ["Sites are numbered by element in the order of the structure's list, and are given only where an element's atoms differ by 0.05 e or more.", "A Bader charge is not an oxidation state: in a salt it's usually smaller, and in an alloy it also counts how the atoms share the space.", "Our own script averages the atoms' charges, and gives any maximum of the density on a bond between two like atoms of a non-metal or metalloid to those atoms.", "The values leave out spin–orbit coupling.", "The remaining notes are on the crystal's structure and ground state.", "The gap of a halide in r²SCAN+rVV10 is typically 25 to 35% too narrow, by our tests."], "caution": "The crystal's structure or ground state is in some doubt; see the notes after the results.", "structure": {"cell": {"a": 5.783, "b": 6.624, "c": 8.036, "alpha": 104.19, "beta": 75.92, "gamma": 80.2}, "sites": [["Rb", "1a", 0, 0, 0], ["Ag", "1a", 0.5871, 0.5303, -0.1798], ["Ag", "1a", 0.4921, 0.1162, 0.6005], ["I", "1a", 0.2163, 0.4413, 0.314], ["Cl", "1a", 0.1574, 0.4546, 0.8247], ["Cl", "1a", -0.0234, 0.8022, 0.3552], ["Cl", "1a", 0.5778, 0.9224, 0.8153], ["Cl", "1a", 0.4473, 0.0587, 0.2882], ["Cl", "1a", 0.8261, 0.3521, 0.4802], ["Cl", "1a", 0.6139, 0.496, 0.1284]], "relaxed_in": "r²SCAN+rVV10", "starting_structure": "a calculated one from the Alexandria database"}, "values": {"mean_charges_e": {"Rb": 0.87, "Ag": 0.6, "I": 1.1, "Cl": -0.53}, "charges_of_unlike_sites_e": {"Cl1": -0.66, "Cl2": -0.44, "Cl3": -0.67, "Cl4": -0.48, "Cl5": -0.47, "Cl6": -0.45}, "mean_basin_volumes_Å3": {"Rb": 27.7, "Ag": 21.7, "I": 28.4, "Cl": 29.1}}, "ground_state": {"method": "r²SCAN+rVV10", "program": "our DFT code", "energy_above_hull_meV_per_atom": 82, "magnetic_order": "none"}, "notes_on_the_results": {"notes": ["The basins leave out 2% of the cell, where the density is under 0.001 electrons per bohr³.", "The remaining notes are on the crystal's structure and ground state.", "The crystal's relaxation moved far from the starting structure."]}, "run_times": {"this_property": ["Our DFT code, r²SCAN+rVV10 single point with Bader charges (10 atoms, 144 k-points): 28 s on 16 vCPUs (Intel Xeon)."]}}